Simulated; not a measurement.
{"formula": "Lu2Br3", "space_group": "C2/m", "property": "refractive index and optical absorption", "method": {"name": "r²SCAN+rVV10 by independent particles, moved to HSE06's gap, without excitons, local fields, phonons or spin–orbit coupling", "program": "dft", "known_error": "In our tests on 54 crystals with direct gaps over 1.2 eV, it missed the refractive index measured below the gap by 3% on average, while Abbe numbers were about a quarter too high, and absorption near the edge was often only half the measured."}, "notes": ["Local fields would lower the index and the absorption most for light polarised perpendicular to its chains.", "The onsets share the error of HSE06's gap. In our tests on 150 semiconductors to which it gave 1 to 4 eV, HSE06 missed the measured gap by 0.3 eV on average, and was up to about 1 eV too narrow in ionic ones.", "Coordinates of k are in the reciprocal axes of the conventional cell."], "caution": "The crystal's structure or ground state is in some doubt; see the notes after the results.", "values": {"refractive_index_at_long_wavelengths": 2.48, "electronic_permittivity": 6.16, "refractive_index_at_589_nm": 3.05, "refractive_index_at_589_nm_by_polarisation": {"at 9° from a": 2.62, "along b": 3.0, "nearly perpendicular to the ab plane": 3.54}, "birefringence_at_long_wavelengths": 0.052, "birefringence_at_589_nm": 0.916, "abbe_number": null, "onset_of_direct_absorption_at_1_per_μm_eV": 1.61, "onset_above_band_gap_eV": 0.35, "onset_of_direct_absorption_at_10_per_μm_eV": 1.95, "direct_absorption_at_589_nm_per_μm": 17, "efficiency_of_an_ideal_solar_cell_0.5_μm_thick_by_direct_absorption_percent": 22.4}, "structure": {"cell": {"a": 16.807, "b": 3.763, "c": 9.995, "beta": 109.59}, "sites": [["Lu", "4i", 0.0831, 0, 0.4631], ["Lu", "4i", 0.4173, 0, 0.2452], ["Br", "4i", 0.1437, 0, 0.9668], ["Br", "4i", 0.2932, 0, 0.3703], ["Br", "4i", 0.4188, 0, 0.7532]], "relaxed_in": "r²SCAN+rVV10", "starting_structure": "a calculated one from the Alexandria database"}, "ground_state": {"method": "r²SCAN+rVV10", "program": "dft", "energy_above_hull_meV_per_atom": 27, "magnetic_order": "none"}, "notes_on_the_results": {"notes": ["Every transition is moved up by 0.39 eV, which makes the least direct gap 1.53 eV, as in HSE06. The band gap in HSE06 is 1.26 eV, and without phonons nothing is absorbed between the two.", "The transition across r²SCAN+rVV10's least direct gap, at a point near k = (0, 0.47, 0.5), is weak: its Kane energy 2|p|²/m is 0.01 eV, as a mean over polarisations. No transition at that point up to 3.0 eV higher has a mean Kane energy of 1 eV.", "Some polarisation reaches 1 per μm at 1.60 eV, and at 1.90 eV all of them do, a spread of 0.30 eV. The first polarisation lies at 5° from a and the last nearly perpendicular to the ab plane, 76° apart.", "Up to 9 eV, the mean ε₂, smoothed by 0.1 eV, has peaks of 5.8 at 2.2 eV, 7.1 at 2.7 eV and 5.1 at 6.8 eV.", "Light of 589 nm lies above the direct gap, so the index there is the real part of a complex one, which we haven't tested and which can change fast with the wavelength. The mean index doesn't rise from 656 nm to 486, where it is 3.06 and 2.66, so it has no Abbe number.", "Sunlight (AM1.5G) offers 37.1 mA/cm² above the band gap of 1.26 eV, of which a film 500 nm thick on a mirror, with no reflection at its front, absorbs 25.5 by direct transitions. With only the radiative loss of a perfect absorber with that gap, a film's efficiency would be 22.4%.", "The remaining notes are on the crystal's structure and ground state.", "Another structure of this formula, one built by analogy with a form of Y₂Br₃, in space group C2/m too but with its atoms arranged differently, lies 5 meV per atom below the crystal.", "At its size, the gap in r²SCAN+rVV10 is typically 20 to 40% too narrow, by our tests, and can be under half the real one."]}, "run_times": {"this_property": ["HSE06 single point with band energies (10 atoms, 60 k-points, bands at 7 k-points): 30 s on 16 vCPUs (Intel Xeon).", "r²SCAN+rVV10 single point with independent-particle optics (10 atoms, 120 k-points, 60-point k-mesh for the optics, 144 bands, k·p interpolation between the k-points): 52 s on 4 vCPUs (AMD EPYC).", "r²SCAN+rVV10 single point with independent-particle optics (10 atoms, 120 k-points, 1 k-point for the optics, 37 empty bands): 29 s on 4 vCPUs (AMD EPYC).", "Together these used 13 vCPU-minutes."]}}